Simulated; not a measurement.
{"formula": "BaLaCl4", "space_group": "C2/c", "property": "optical response and colour of a metal", "method": {"name": "r²SCAN+rVV10", "program": "dft", "known_error": "In our tests on 21 metals, its reflectance near 633 nm missed the measured one by 4 percentage points in the median, but by 19 to 28 in copper, TiN and AuAl₂, and in an earlier test by 38 in VN."}, "notes": ["The spectrum is that of independent particles, without local fields or spin–orbit coupling. The free electrons' damping isn't calculated, but taken as 0.1 eV. The transitions between bands are smeared by 0.1 eV, and their lifetimes, which would smooth peaks and dips, are left out.", "A reflectance is a flat surface's at normal incidence, and the colour is that of its mirror reflection in daylight. They and ε are means over polarisations. The film is free-standing and has that mean ε, and the sunlight is AM1.5G. The sphere is far smaller than the wavelength, and a value for a range is a mean over photon energy. The dip is the lowest clear local minimum from 390 to 750 nm, and its place is only rough.", "The lowest plasmon is taken as the first energy at which ε₁ rises through zero with an ε₂ under 2, or under 5 if that zero is sharp. The strongest peak of energy loss can lie far higher."], "caution": "The crystal's structure or ground state is in some doubt; see the notes after the results.", "structure": {"cell": {"a": 9.337, "b": 13.278, "c": 6.838, "beta": 123.4}, "sites": [["Ba", "4e", 0, 0.1367, 0.25], ["La", "4e", 0, 0.5044, 0.25], ["Cl", "8f", 0.1139, 0.3266, 0.5762], ["Cl", "8f", 0.2032, 0.0604, 0.7714]], "relaxed_in": "r²SCAN+rVV10", "starting_structure": "a calculated one from the Open Quantum Materials Database"}, "values": {"unscreened_plasma_energy_of_free_electrons_eV": 1.75, "least_unscreened_plasma_energy_over_polarisations_eV": 0.1, "polarisation_of_plasmon_and_onset": "in the direction in which the crystal conducts best", "lowest_plasmon_eV": 1.26, "interband_onset_eV": 0.36, "width_of_clear_window_above_plasmon_eV": 0.31, "reflectance_percent": {"450 nm": 12, "550 nm": 16, "633 nm": 19, "650 nm": 19}, "permittivity_at_633_nm": {"ε1": 2.5, "ε2": 2.9}, "dip_in_reflectance": {"wavelength_nm": 460, "reflectance_percent": 12}, "interband_ε2": {"0.5 eV": 1.0, "0.75 eV": 0.65, "1 eV": 0.47, "1.25 eV": 0.46, "1.5 eV": 0.59, "2 eV": 2.7, "3 eV": 0.66, "5 eV": 0.16}, "colour_CIELAB": {"L*": 48, "a*": 4, "b*": 9, "C*": 10}, "sunlight_absorbed_by_an_opaque_piece_percent": 81, "daylight_through_a_10_nm_film_percent": 81, "width_of_hyperbolic_range_eV": 0.89, "absorption_of_a_small_sphere_in_water_um2_per_um3": {"400 to 700 nm": 13, "700 to 1350 nm": 7.4}, "mean_interband_ε2_from_800_to_2500_nm": 0.59}, "ground_state": {"method": "r²SCAN+rVV10", "program": "dft", "energy_above_hull_meV_per_atom": 24, "magnetic_order": "none"}, "notes_on_the_results": {"notes": ["The free electrons' plasma energy is 1.75 eV (3.0 along c, 0.1 perpendicular to the bc plane and 0.1 along b). The plasmon is given for light polarised in the direction in which the crystal conducts best. With the transitions between bands, the lowest plasmon lies at 1.26 eV, where that polarisation's ε₁ rises through zero and ε₂, with the free electrons' part, is 0.80.", "Up to 8 eV, the mean ε₂ of the transitions between bands has a local peak of 3.2 at 1.9 eV. For light polarised in the direction in which the crystal conducts best, the ε₂ of the transitions between bands first reaches 1 at 0.36 eV. It stays under 1 from the plasmon up to 1.56 eV, which is a clear window of 0.31 eV.", "At 633 nm, by axis, ε is 0.05 + 7.3i at 3° from c, 3.7 + 0.85i nearly perpendicular to the bc plane and 3.8 + 0.58i along b. Depending on the polarisation, the reflectance runs from 11 to 37%, a contrast of 26 points.", "Between 0.5 and 5 eV, a small sphere of it in water absorbs with its most prominent peak at 1.04 eV, where its cross-section for each volume is 33 μm² per μm³ and ε is −3.5 + 1.1i for the polarisation that absorbs most. The sphere's plasmon needs ε₁ near −3.5 and a small ε₂.", "From 0.3 eV, the lowest energy that is looked at, to 1.19 eV the crystal is hyperbolic: ε₁ is negative for one polarisation and positive for another, and in both larger in size than ε₂. The loss matters least at 0.76 eV, where ε is −12 + 2.8i along c and 3.8 + 0.34i along b. Its upper end is set by the negative ε₁, and just beyond it ε is −0.80 + 0.85i along c.", "Its free electrons move almost only along one direction. Such a metal often opens a gap by a Peierls distortion, which needs a larger cell or less symmetry than the relaxation allows. r²SCAN+rVV10 misplaces the f levels of La, so the transitions from or to them are unreliable.", "The remaining notes are on the crystal's structure and ground state.", "The ground state's bands, in r²SCAN+rVV10, touch or overlap only slightly, and that functional can close a real gap."]}, "run_times": {"this_property": ["r²SCAN+rVV10 single point with independent-particle optics (12 atoms, 192 k-points, 48-point k-mesh for the optics, 180 bands, k·p interpolation between the k-points): 56 s on 16 vCPUs (Intel Xeon)."]}}